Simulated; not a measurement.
{"formula": "SmPd2Al3", "space_group": "P6/mmm", "property": "phonon spectrum", "method": {"name": "harmonic phonons by finite displacements in r²SCAN", "program": "Our DFT code for the forces and phonopy 4.13 for the interpolation, with our own scripts for the force constants and sums", "known_error": "In our tests on crystals that r²SCAN makes metals without moments, the entropy at 298 K was typically 2% from the measured one and at worst 13% too low (13 crystals), the highest optical frequency at Γ, without any longitudinal shift, typically 4% and at worst 14% (14), and the zone's boundary wasn't tested."}, "notes": ["The force constants are from frozen waves at 6 distinct wavevectors, on a superlattice that is at least 10 Å across.", "The electrons are smeared by 0.15 eV, which weakens any anomaly that comes from the Fermi surface.", "The sums over the modes are given whether or not the crystal survives to each temperature, and leave out anharmonicity, thermal expansion and the electrons' part.", "The sums also lack the part of the 4f electrons that are held in the core.", "The k-points can move a metal's low modes far: in our tests a denser mesh raised one by half in one metal, and made a large imaginary one real in another.", "An instability that the Fermi surface causes between the calculated wavevectors could be missed, as could a weak one to a uniform strain.", "The Debye temperature is that of a Debye spectrum with the same mean frequency, and can lie far from the usual one, which rests on the sound waves.", "The dispersion's lines are in the reciprocal axes of the conventional cell, and run from Γ up to the wave that doubles the primitive cell. A point with * is interpolated, which is least sure for the lowest branches, and can make a real mode imaginary.", "Our tests of these vibrations against measurement had no crystal with a partly filled 4f shell in the core.", "The remaining notes are on the crystal's structure and ground state.", "Sm is calculated as trivalent, with its 4f electrons held in the core, so their moment and levels are left out. Its PAW file is pslibrary's, regenerated with an added f projector that was set by agreement with VASP."], "structure": {"cell": {"a": 5.409, "c": 4.213}, "sites": [["Sm", "1a", 0, 0, 0], ["Pd", "2c", "1/3", "2/3", 0], ["Al", "3g", 0.5, 0, 0.5]], "relaxed_in": "r²SCAN", "starting_structure": "a measured one from the Crystallography Open Database"}, "values": {"has_imaginary_modes": false, "highest_frequency_cm-1": 444, "optical_frequencies_at_gamma_cm-1": [118, 127, 127, 131, 131, 140, 148, 155, 155, 261, 261, 285, 311, 311, 436], "frequencies_at_zone_boundary_cm-1": {"A": [80, 89, 89, 102, 102, 131, 131, 142, 143, 143, 145, 149, 268, 268, 315, 315, 326, 444], "L": [81, 89, 97, 97, 106, 107, 122, 131, 138, 141, 194, 215, 270, 271, 282, 304, 328, 395], "M": [84, 90, 90, 95, 101, 104, 122, 122, 131, 144, 195, 216, 263, 272, 274, 279, 331, 388]}, "dispersion_cm-1": {"(ζ, 0, 0)": {"ζ = 0": [0, 0, 0, 118, 127, 127, 131, 131, 140, 148, 155, 155, 261, 261, 285, 311, 311, 436], "ζ = 1/8*": [27, 27, 43, 116, 122, 122, 130, 131, 138, 148, 160, 164, 261, 262, 284, 306, 312, 431], "ζ = 1/4*": [51, 52, 76, 112, 112, 114, 128, 131, 133, 147, 173, 185, 262, 266, 283, 295, 317, 417], "ζ = 3/8*": [71, 75, 94, 101, 105, 107, 124, 126, 131, 145, 188, 206, 263, 270, 281, 281, 325, 399], "ζ = 1/2": [84, 90, 90, 95, 101, 104, 122, 122, 131, 144, 195, 216, 263, 272, 274, 279, 331, 388]}, "(ζ, ζ, 0)": {"ζ = 0": [0, 0, 0, 118, 127, 127, 131, 131, 140, 148, 155, 155, 261, 261, 285, 311, 311, 436], "ζ = 1/6*": [58, 60, 83, 110, 110, 110, 127, 130, 131, 150, 170, 196, 263, 267, 282, 290, 320, 411], "ζ = 1/4*": [77, 83, 95, 102, 104, 104, 120, 126, 129, 156, 176, 221, 264, 272, 273, 279, 336, 386], "ζ = 1/3*": [88, 88, 92, 99, 107, 108, 108, 127, 127, 168, 168, 230, 264, 265, 276, 276, 360, 360], "ζ = 1/2": [84, 90, 90, 95, 101, 104, 122, 122, 131, 144, 195, 216, 263, 272, 274, 279, 331, 388]}, "(0, 0, ζ)": {"ζ = 0": [0, 0, 0, 118, 127, 127, 131, 131, 140, 148, 155, 155, 261, 261, 285, 311, 311, 436], "ζ = 1/8*": [31, 31, 56, 116, 123, 123, 131, 131, 140, 147, 154, 154, 261, 261, 290, 311, 311, 437], "ζ = 1/4": [58, 58, 86, 115, 115, 123, 131, 131, 140, 146, 150, 150, 263, 263, 303, 313, 313, 440], "ζ = 3/8*": [80, 80, 84, 105, 105, 131, 131, 141, 142, 145, 146, 146, 267, 267, 315, 315, 319, 443], "ζ = 1/2": [80, 89, 89, 102, 102, 131, 131, 142, 143, 143, 145, 149, 268, 268, 315, 315, 326, 444]}}, "density_of_states": {"bin_width_cm-1": 25, "percent_of_modes": [0, 1, 3, 14, 19, 18, 5, 4, 3, 1, 11, 8, 5, 3, 0, 2, 2, 1]}, "mean_frequency_cm-1": 185, "mean_frequency_by_element_cm-1": {"Sm": 102, "Pd": 118, "Al": 257}, "debye_temperature_of_the_mean_frequency_K": 355, "widest_gap_cm-1": 29, "branch_groups": [{"branches": 12, "range_cm-1": [0, 230], "kinetic_energy_percent": {"Pd": 48, "Al": 27, "Sm": 25}}, {"branches": 6, "range_cm-1": [259, 444], "kinetic_energy_percent": {"Al": 96}}], "zero_point_energy_meV_per_atom": 34.4, "vibrational_free_energy_meV_per_atom": {"50 K": 34, "100 K": 30, "200 K": 12, "298 K": -16, "600 K": -146, "1000 K": -376}, "vibrational_entropy_J_per_K_mol_atoms": {"50 K": 3.1, "100 K": 10.6, "200 K": 23.3, "298 K": 32.2, "600 K": 48.9, "1000 K": 61.4}, "isochoric_heat_capacity_J_per_K_mol_atoms": {"50 K": 7.0, "100 K": 14.9, "200 K": 21.1, "298 K": 23.0, "600 K": 24.4, "1000 K": 24.8}, "isochoric_specific_heat_at_298_K_J_per_g_K": 0.311, "mean_on_site_force_constant_N_per_m": {"Sm": 100, "Pd": 98, "Al": 116}, "rms_displacement_along_one_axis_at_298_K_Å": {"Sm": 0.077, "Pd": 0.081, "Al": 0.084}, "rms_displacement_along_one_axis_at_0_K_Å": {"Sm": 0.035, "Pd": 0.038, "Al": 0.053}, "rms_displacement_by_axis_at_298_K_Å": {"Sm": {"c": 0.084, "perpendicular to c": 0.073}, "Pd": {"c": 0.071, "perpendicular to c": 0.085}, "Al": {"c": 0.078, "perpendicular to c": 0.087}}}, "ground_state": {"method": "r²SCAN", "program": "our DFT code", "energy_above_hull_meV_per_atom": 0, "magnetic_order_without_4f_moments": "none"}, "notes_on_the_results": {"notes": ["The zone's boundary is listed only where a wave doubles the cell. The softest mode there has 94% of its kinetic energy on Sm, and moves the atoms mostly along c. Sm moves furthest."]}, "run_times": {"this_property": ["Our DFT code, r²SCAN single point (6 atoms, 1,200 k-points): 19 s on 4 vCPUs (Intel Xeon).", "Our DFT code, r²SCAN single point, 20 runs: from 16 s (6 atoms, 1,200 k-points) to 3.4 min (24 atoms, 300 k-points) on 16 vCPUs, summing to 26 min.", "phonopy, phonon spectrum and thermal properties from given force constants (6 atoms): 1 s on 4 vCPUs (Intel Xeon).", "phonopy, phonon density of states from given force constants (6 atoms): 1 s on 4 vCPUs (AMD EPYC).", "phonopy, phonon dispersion from given force constants (6 atoms): 1 s on 4 vCPUs (AMD EPYC).", "Together these used 7.0 vCPU-hours."]}}